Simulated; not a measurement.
{"formula": "Nb2C", "space_group": "Pnma", "property": "relaxed structure and ground state", "method": {"name": "OFR2", "program": "VASP 6.6.1", "in_general": "The crystal is relaxed with density functional theory in VASP, a plane-wave PAW code, using OFR2, a meta-GGA functional that takes the density's Laplacian in place of the orbitals' kinetic energy, with spin. DFT starts from a learned potential's guess (PET-MAD or PET-OMat) where that lies near the starting structure, and from the starting structure too where the guess goes far. A few collinear magnetic orders are tried wherever a moment survives, and the relaxation keeps the starting symmetry unless such an order lowers it. All this is at 0 K, for perfectly ordered crystals, without zero-point energy, spin–orbit coupling, a Hubbard U or long-range dispersion forces. VASP gives the energies, forces and stresses, and our own optimiser moves the atoms and the cell, with the stress corrected for the finite cutoff. In our tests 14 of 17 magnets with up to four atoms gave a result, for 4 to 38 core-hours each, and most larger ones hadn't after three hours on 16 CPUs. Its stress missed its energy's slope by enough to move the volumes of elemental H, Mn and Fe by 4 to 5%, and its forces on Zr were noisy by up to 0.08 eV/Å. Two elements that it doesn't take here converged in it to energies that seem too low by over 0.1 eV per atom, and a compound could do the same.", "caveats": ["In our tests this functional took one or more elements, which it isn't run on, to energies that seem too low by over 0.1 eV per atom. A compound could do the same.", "This is the form with its C ordered in Pnma. Other orderings have been reported."]}, "values": {"volume_Å3_per_atom": 13.98, "density_g_per_cm3": 7.83, "formation_energy_eV_per_atom": -0.603, "band_gap_eV": 0.0, "magnetic_order": "none"}, "structure": {"cell": {"a": 10.951, "b": 3.086, "c": 4.962}, "sites": [["Nb", "4c", 0.0457, 0.25, 0.2478], ["Nb", "4c", 0.2036, 0.25, 0.7346], ["C", "4c", 0.3763, 0.25, 0.491]], "relaxed_in": "OFR2", "starting_structure": "a calculated one from the Materials Project", "before_relaxation": {"space_group": "Pnma", "cell": {"a": 11.036, "b": 3.106, "c": 4.992}, "sites": [["Nb", "4c", 0.0463, 0.25, 0.2464], ["Nb", "4c", 0.203, 0.25, 0.7335], ["C", "4c", 0.3755, 0.25, 0.4896]]}}, "notes_on_the_results": {"notes": ["Relaxed Nb₂C: space group Pnma, 12 atoms in the primitive cell, 13.98 Å³ per atom, 7.83 g/cm³", "Neighbours: Nb1 has 3 C (2 at 2.18 and 1 at 2.20 Å) and 12 Nb at 2.97 to 3.15 Å. Nb2 has 3 C (2 at 2.18 and 1 at 2.24 Å) and 12 Nb at 2.97 to 3.15 Å. C has 6 Nb (4 at 2.18, 1 at 2.20 and 1 at 2.24 Å) [CNb₆ octahedron].", "Formation energy: −0.603 eV per atom, from bcc Nb (space group Im-3m) and graphite (space group P6_3/mmc).", "Magnetism: no moments. No lower state came from starting with parallel spins.", "Band gap (OFR2): none, as the valence and conduction bands overlap, by at least 0.67 eV. The density of states at the Fermi level, averaged over about 0.1 eV, is 0.22 per eV per atom."]}, "run_times": {"this_calculation": ["VASP, OFR2 single point, 2 runs (12 atoms, light settings): 24 min (140 k-points) and 30 min (30 k-points, spin-polarised) on 4 vCPUs (AMD EPYC).", "VASP, OFR2 single point, 2 runs (12 atoms): 12 min (288 k-points) and 39 min (140 k-points, spin-polarised, light settings) on 16 vCPUs (AMD EPYC).", "The learned potential PET-OMat, finite-difference Hessian to precondition DFT's relaxation, 2 runs (12 atoms): 11 to 12 s each on 4 vCPUs.", "VASP, OFR2 relaxation, 2 runs (12 atoms): 16 min (112 k-points, 5 steps) and 16 min (288 k-points, 3 steps) on 16 vCPUs (AMD EPYC).", "VASP, OFR2 single point with band energies (12 atoms, 264 k-points, bands at 648 k-points): 27 min on 16 vCPUs (AMD EPYC).", "Together these used 33 vCPU-hours."]}}